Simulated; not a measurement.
{"material": "amorphous Ti₅₇Ga₃₇Ta₆ oxide", "family": "optical oxide films and glasses", "design": {"base": "Ti", "second": "Ga", "second_percent": 37, "third": "Ta", "third_percent": 6, "fourth": null, "fourth_percent": 0}, "nominal_atomic_percent": {"Ga": 13.01, "O": 64.85, "Ta": 2.11, "Ti": 20.04}, "method": "One cell of this glass, which learned potentials quenched from the melt and DFT then relaxed. One cell's values scatter about the glass's. Springs kept the hot anions from pairing. So fast a quench leaves more disorder than a real glass has, and the composition may really crystallise or unmix. VASP then calculated the cells in r²SCAN+rVV10 at one k-point, without spin. A cell counts as relaxed if no force is over 0.15 eV/Å. A learned potential proposes how the ions follow a strain or a field, and directions in which it slides are pinned. That can leave one cell's modulus a fifth too high. The moduli are Voigt's averages, an upper bound. Neighbours are counted within 1.32 times the cation's usual distance to its three nearest anions, and their means are over the cations. The mean bond length averages each kind of bond's median. The formation energy is from the elements' crystals and molecules, whose runs had their own cutoff and k-meshes, with no correction. The electrons' responses are plain r²SCAN's. The spectrum is of independent electrons on a finer mesh, with the empty bands raised by HSE06's shift. Tauc's line is fitted where α is 30,000 to 200,000 per cm, and no gap is given where it ends well below the cells' lowest transitions. The index is at 633 nm, from ε∞ in a finite field, with that spectrum's dispersion.", "check_against_measurements": {"summary": "Against measurements on dense films and bulk glasses of oxides and oxynitrides, this method's mean error, and its root-mean-square error in a change, were: density 1% low and 5% (45 cases); Young's modulus 18% low and 21% (29 cases); index 1% high and 3% (34 cases); dielectric constant κ 3% low and 37% (76 cases); Tauc gap 13% low and 23% (31 cases, and 1 with no value). Over amorphous materials of all sorts, they were 1% high and 2% for 50 bond lengths, and 1% high and 13% for 53 coordination numbers. No formation energy or thermal conductivity was compared.", "properties": {"density": {"bar": "met", "least_change_taken_as_resolved": "12%"}, "Young's modulus": {"bar": "missed, with an error in a change of 21% (23% among films), against a bar of 11% and 64% for predicting no change", "least_change_taken_as_resolved": "26%"}, "refractive index": {"bar": "missed, with an error in a change of 4.1% among films, against a bar of 3.5% and 19% for predicting no change", "least_change_taken_as_resolved": "7%"}, "dielectric constant κ": {"bar": "missed, with an error in a change of 37% (45% among films), against a bar of 15% and 90% for predicting no change", "least_change_taken_as_resolved": "57%"}, "Tauc gap": {"bar": "missed, with an error in a change of 23%, against a bar of 9% and 39% for predicting no change", "least_change_taken_as_resolved": "26%"}, "mean bond length": {"bar": "missed, with an error in a change of 2.7% among films, against a bar of 2% and 22% for predicting no change", "least_change_taken_as_resolved": "4%"}, "mean coordination number": {"bar": "missed, with an error in a change of 13% (15% among films), against a bar of 10% and 69% for predicting no change", "least_change_taken_as_resolved": "17%"}}}, "atoms_in_the_cell": {"Ga": 12, "O": 63, "Ta": 2, "Ti": 20}, "density_g_per_cm3": 4.682, "youngs_modulus_gpa": 127.235, "mean_coordination": 5.324, "mean_bond_length_angstrom": 1.924, "formation_energy_ev_per_atom": -2.881, "static_dielectric_constant": 22.419, "refractive_index": 2.23, "tauc_gap_ev": 4.139, "bulk_modulus_gpa": 121.047, "shear_modulus_gpa": 48.02, "electronic_dielectric_constant": 4.728, "hse06_gap_between_levels_at_gamma_ev": 4.207, "failures": [], "structure_from_the_learned_potential": {"cubic_cell_side_angstrom": 10.413, "positions_angstrom": {"Ga": [[3.206, 5.808, 1.382], [10.211, 1.999, 3.047], [0.808, 0.505, 5.486], [2.859, 4.587, 6.686], [2.763, 2.633, 3.947], [7.929, 6.34, 9.164], [5.329, 5.652, 8.275], [4.656, 7.264, 5.679], [6.281, 5.48, 1.636], [4.646, 0.519, 3.128], [5.296, 8.078, 0.255], [7.735, 3.587, 4.113]], "O": [[7.787, 5.683, 0.512], [9.463, 3.65, 3.261], [7.515, 5.111, 2.915], [2.247, 4.601, 0.337], [8.523, 7.007, 6.519], [9.544, 10.323, 5.768], [9.58, 8.728, 0.923], [1.536, 5.291, 7.933], [9.448, 4.215, 6.77], [6.899, 8.851, 1.037], [9.718, 5.967, 8.658], [10.262, 5.888, 2.043], [6.606, 10.245, 3.61], [1.955, 9.7, 4.731], [4.761, 8.729, 6.77], [8.309, 8.124, 8.85], [1.728, 0.134, 7.066], [4.69, 4.6, 1.382], [6.017, 0.847, 5.98], [8.171, 2.897, 1.144], [7.084, 5.059, 8.117], [0.605, 7.948, 3.474], [5.611, 0.76, 1.465], [4.409, 0.827, 7.987], [6.533, 2.538, 3.196], [3.136, 1.534, 2.359], [5.826, 3.168, 6.928], [8.388, 0.727, 0.456], [4.172, 9.563, 10.329], [3.128, 1.791, 10.141], [9.744, 5.951, 4.686], [6.49, 10.221, 9.131], [8.218, 2.555, 8.583], [6.127, 7.316, 4.614], [1.693, 10.253, 9.79], [3.679, 3.616, 5.273], [5.989, 6.991, 9.333], [2.688, 8.215, 8.252], [3.987, 1.295, 4.679], [9.998, 4.047, 0.022], [2.915, 7.585, 5.243], [3.616, 7.191, 0.273], [5.5, 7.088, 1.977], [0.432, 8.014, 6.798], [8.755, 0.887, 3.334], [4.101, 4.516, 8.925], [1.133, 7.114, 10.249], [2.818, 2.712, 7.381], [4.364, 9.064, 3.224], [2.094, 9.403, 1.78], [1.476, 5.317, 5.536], [1.828, 4.065, 3.119], [7.507, 9.495, 6.541], [0.44, 1.58, 1.356], [8.137, 7.813, 3.348], [8.077, 2.286, 5.539], [2.585, 6.553, 2.925], [4.365, 5.817, 6.742], [9.362, 10.27, 8.65], [1.028, 1.937, 4.427], [5.557, 2.565, 10.054], [0.58, 2.104, 8.945], [7.294, 4.815, 5.443]], "Ta": [[10.295, 5.834, 6.712], [9.351, 2.18, 9.959]], "Ti": [[1.09, 5.553, 3.67], [8.266, 9.381, 10.241], [7.278, 1.345, 2.096], [6.313, 8.424, 3.04], [2.147, 8.663, 6.596], [8.966, 4.553, 1.571], [2.025, 0.702, 1.063], [2.483, 8.529, 3.433], [7.782, 0.52, 5.135], [2.137, 1.358, 8.466], [5.827, 10.016, 7.321], [7.633, 3.579, 7.085], [9.712, 7.667, 2.358], [4.041, 3.496, 10.334], [4.503, 2.13, 6.344], [0.888, 5.423, 9.683], [7.942, 6.455, 4.907], [2.389, 8.48, 10.01], [5.114, 0.766, 9.902], [9.163, 9.07, 7.367]]}}, "structure_relaxed_by_dft": {"cubic_cell_side_angstrom": 10.392, "positions_angstrom": {"Ga": [[3.133, 5.761, 1.424], [10.227, 2.022, 3.031], [0.811, 0.437, 5.455], [2.86, 4.56, 6.649], [2.794, 2.57, 3.94], [7.909, 6.336, 9.131], [5.319, 5.636, 8.241], [4.604, 7.25, 5.625], [6.245, 5.411, 1.666], [4.644, 0.469, 3.129], [5.27, 8.031, 0.267], [7.783, 3.595, 4.115]], "O": [[7.737, 5.646, 0.499], [9.579, 3.738, 3.299], [7.544, 5.119, 2.914], [2.225, 4.578, 0.302], [8.505, 7.005, 6.524], [9.512, 10.254, 5.736], [9.539, 8.774, 0.899], [1.554, 5.335, 7.881], [9.437, 4.233, 6.73], [6.868, 8.823, 1.044], [9.705, 5.959, 8.635], [10.214, 5.957, 2.052], [6.597, 10.229, 3.611], [2.076, 9.695, 4.757], [4.59, 8.786, 6.656], [8.31, 8.111, 8.839], [1.701, 0.11, 7.073], [4.635, 4.554, 1.429], [6.044, 0.854, 6.007], [8.238, 2.902, 1.223], [7.075, 5.047, 8.091], [0.514, 8.267, 3.44], [5.602, 0.764, 1.471], [4.402, 0.822, 7.972], [6.55, 2.565, 3.199], [3.133, 1.467, 2.363], [5.83, 3.17, 6.927], [8.321, 0.765, 0.436], [4.17, 9.534, 10.302], [3.154, 1.766, 10.123], [9.742, 6.033, 4.671], [6.469, 10.186, 9.087], [8.239, 2.594, 8.591], [6.107, 7.307, 4.616], [1.709, 10.233, 9.75], [3.705, 3.595, 5.245], [5.969, 7.008, 9.273], [2.679, 8.169, 8.277], [4.021, 1.259, 4.692], [9.992, 4.072, 0.035], [2.835, 7.496, 5.201], [3.587, 7.148, 0.313], [5.485, 7.033, 1.99], [0.454, 7.992, 6.797], [8.749, 0.93, 3.334], [4.106, 4.495, 8.91], [1.105, 7.102, 10.251], [2.825, 2.711, 7.365], [4.344, 8.994, 3.205], [2.125, 9.335, 1.71], [1.438, 5.188, 5.481], [1.869, 3.947, 3.034], [7.456, 9.428, 6.519], [0.439, 1.567, 1.327], [8.095, 7.829, 3.361], [8.087, 2.286, 5.538], [2.369, 6.506, 2.916], [4.347, 5.81, 6.709], [9.325, 10.259, 8.612], [1.043, 1.901, 4.431], [5.566, 2.564, 10.044], [0.609, 2.128, 8.938], [7.296, 4.823, 5.432]], "Ta": [[10.298, 5.854, 6.679], [9.369, 2.198, 9.975]], "Ti": [[0.974, 5.33, 3.644], [8.223, 9.394, 10.185], [7.276, 1.353, 2.101], [6.28, 8.4, 3.013], [2.219, 8.641, 6.622], [8.964, 4.611, 1.557], [2.033, 0.664, 1.052], [2.421, 8.459, 3.448], [7.762, 0.512, 5.131], [2.14, 1.345, 8.435], [5.786, 9.967, 7.292], [7.65, 3.574, 7.074], [9.663, 7.747, 2.358], [4.033, 3.478, 10.32], [4.521, 2.13, 6.34], [0.891, 5.427, 9.631], [7.907, 6.477, 4.909], [2.367, 8.454, 10.054], [5.104, 0.762, 9.898], [9.149, 9.033, 7.333]]}}, "run_times": ["melt and quench on the learned potential PET-MAD-S 1.6 (with VASP's single points, to correct its pressure), 6 runs (97 to 103 atoms): 3,439 to 9,560 s each on 4 vCPUs (AMD EPYC, Intel Xeon).", "r²SCAN+rVV10 relaxation in VASP, 6 runs (97 to 103 atoms): 1,002 to 18,035 s each on 16 vCPUs (AMD EPYC, Intel Xeon).", "r²SCAN response to a field in VASP, 4 runs (97 to 102 atoms): 1,404 to 2,328 s each on 16 vCPUs (AMD EPYC, Intel Xeon).", "r²SCAN+rVV10 force constants in VASP, 4 runs (97 to 102 atoms): 1,462 to 3,755 s each on 16 vCPUs (AMD EPYC, Intel Xeon).", "r²SCAN+rVV10 elastic constants in VASP, 6 runs (97 to 103 atoms): 2,447 to 6,187 s each on 16 vCPUs (AMD EPYC, Intel Xeon).", "HSE06 levels in VASP, 4 runs (97 to 102 atoms): 280 to 345 s each on 16 vCPUs (AMD EPYC).", "r²SCAN optical spectrum in VASP, 4 runs (97 to 102 atoms): 770 to 985 s each on 16 vCPUs (AMD EPYC)."]}